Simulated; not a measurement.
{"formula": "RbNaAgCl3", "space_group": "P2_1/m", "property": "refractive index and optical absorption", "method": {"name": "r²SCAN+rVV10 by independent particles, moved to HSE06's gap, without excitons, local fields, phonons or spin–orbit coupling", "program": "dft", "known_error": "In our tests on 54 crystals with direct gaps over 1.2 eV, it missed the refractive index measured below the gap by 3% on average, while Abbe numbers were about a quarter too high, and absorption near the edge was often only half the measured."}, "notes": ["The onsets share the error of HSE06's gap. In our tests on 80 compounds of Cu or Ag, HSE06 missed the measured gap by 0.35 eV on average, and was usually too narrow.", "The remaining notes are on the crystal's structure and ground state.", "r²SCAN+rVV10 puts Cu's and Ag's filled d levels too high, so such a compound's gap is typically 1 to 2 eV too narrow, and can close."], "structure": {"cell": {"a": 8.348, "b": 4.207, "c": 9.562, "beta": 109.1}, "sites": [["Rb", "2e", 0.2272, 0.25, 0.2399], ["Na", "2e", 0.6677, 0.25, 0.1283], ["Ag", "2e", 0.1089, 0.25, 0.6008], ["Cl", "2e", 0.0971, 0.25, 0.863], ["Cl", "2e", 0.5238, 0.25, 0.8321], ["Cl", "2e", 0.7592, 0.25, 0.476]], "relaxed_in": "r²SCAN+rVV10", "starting_structure": "a calculated one from the Alexandria database"}, "values": {"refractive_index_at_long_wavelengths": 1.68, "electronic_permittivity": 2.84, "refractive_index_at_589_nm": 1.71, "refractive_index_at_589_nm_by_polarisation": {"at 37° from c": 1.7, "along b": 1.71, "at 18° from a": 1.72}, "birefringence_at_long_wavelengths": 0.016, "birefringence_at_589_nm": 0.017, "abbe_number": 36, "onset_of_direct_absorption_at_1_per_μm_eV": 4.09, "onset_above_band_gap_eV": 0.09, "onset_of_direct_absorption_at_10_per_μm_eV": 6.41, "direct_absorption_at_589_nm_per_μm": 0, "efficiency_of_an_ideal_solar_cell_0.5_μm_thick_by_direct_absorption_percent": 0.0}, "ground_state": {"method": "r²SCAN+rVV10", "program": "dft", "energy_above_hull_meV_per_atom": 44, "magnetic_order": "none"}, "notes_on_the_results": {"notes": ["Every transition is moved up by 1.03 eV, which makes the least direct gap 4.00 eV, as in HSE06. That is also its band gap.", "The transition across r²SCAN+rVV10's least direct gap, at Γ, is weak: its Kane energy 2|p|²/m is 0.55 eV, as a mean over polarisations. The first transition at that point whose mean Kane energy is 1 eV or more lies 2.80 eV higher.", "Some polarisation reaches 1 per μm at 4.01 eV, and at 4.41 eV all of them do, a spread of 0.40 eV. The first polarisation lies along b and the last at 21° from c, 90° apart.", "Up to 11 eV, the mean ε₂, smoothed by 0.1 eV, has peaks of 0.46 at 4.6 eV and 3.8 at 9.7 eV."]}, "run_times": {"this_property": ["HSE06 single point with band energies (12 atoms, 36 k-points, bands at 4 k-points): 46 s on 16 vCPUs (Intel Xeon).", "r²SCAN+rVV10 single point with independent-particle optics (12 atoms, 60 k-points, 30-point k-mesh for the optics, 116 bands, k·p interpolation between the k-points): 69 s on 4 vCPUs (Intel Xeon).", "r²SCAN+rVV10 single point with independent-particle optics (12 atoms, 60 k-points, 1 k-point for the optics, 26 empty bands): 39 s on 4 vCPUs (Intel Xeon).", "Together these used 19 vCPU-minutes."]}}